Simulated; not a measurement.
{"formula": "Tl3MnSn2Se6", "space_group": "C2/m", "property": "Bader charges", "method": {"name": "r²SCAN+rVV10, with Bader's analysis of the density", "program": "our DFT code", "known_error": "In our tests on over 100 crystals, our DFT code's and VASP's mean charges of an element differed by 0.01 e in the median, and by about 0.3 e at most, in perchlorates, where our DFT code's match a calculation with all the electrons."}, "notes": ["A Bader charge is not an oxidation state: in a salt it's usually smaller, and in an alloy it also counts how the atoms share the space.", "Our own script averages the atoms' charges, and gives any maximum of the density on a bond between two like atoms of a non-metal or metalloid to those atoms.", "Electrons between the atoms, as in an electride, count as an atom's unless the density has a maximum there.", "The values leave out spin–orbit coupling.", "The remaining notes are on the crystal's structure and ground state.", "Without a U, r²SCAN+rVV10 can turn an insulating sulfide or selenide with moments into a metal, as r²SCAN did GaV₄S₈ in our tests, though most such metals had no gap in HSE06 either.", "r²SCAN+rVV10 can give a metal moments that are too large, or that the real one lacks, and can choose the wrong order."], "structure": {"cell": {"a": 6.888, "b": 11.931, "c": 7.96, "beta": 106.59}, "sites": [["Tl", "2a", 0, 0, 0], ["Tl", "4g", 0, 0.3314, 0], ["Mn", "2d", 0, 0.5, 0.5], ["Sn", "4h", 0, 0.1663, 0.5], ["Se", "4i", 0.2406, 0, 0.6978], ["Se", "8j", 0.2289, 0.3371, 0.6998]], "relaxed_in": "r²SCAN+rVV10", "starting_structure": "a calculated one from the Alexandria database"}, "values": {"mean_charges_e": {"Tl": 0.52, "Mn": 1.17, "Sn": 1.23, "Se": -0.87}, "mean_basin_volumes_Å3": {"Tl": 29.4, "Mn": 12.6, "Sn": 18.4, "Se": 29.3}}, "ground_state": {"method": "r²SCAN+rVV10", "program": "our DFT code", "energy_above_hull_meV_per_atom": 16, "magnetic_order": "antiferromagnetic"}, "run_times": {"this_property": ["Our DFT code, r²SCAN+rVV10 single point with Bader charges (24 atoms, 147 k-points, spin-polarised): 2.8 min on 16 vCPUs (Intel Xeon)."]}}